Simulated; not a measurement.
{"material": "amorphous SiO₂/largely crystalline HfO₂ with an oxide layer of 50% Y and 50% Zr", "family": "dipole layers between amorphous silica and largely crystalline hafnia", "design": {"dopant": "Y", "codopant": "Zr", "share": 50}, "added_cations_1e14_per_cm2": {"Y": 3.63, "Zr": 3.63}, "method": "Learned potentials made this structure. NEP89 quenched the two films, and PET-MAD relaxed them, and then, with every mass set to 25 u, melted the middle of the stack at 5000 K, held it at 3200 K for 4.5 ps, cooled it to 1400 K in 9 ps and then to 100 K, and relaxed it. r²SCAN at 500 eV (PAW, Γ point, dipole correction) then relaxed it for up to 12 steps, towards 0.12 eV/Å. Atoms tagged 0 stayed where the potentials put them, and those tagged 2 moved as one body. The undoped stacks' and crystalline oxides' values were calculated beforehand in the DFT code, with the same PAW files. A threshold shift is the vacuum step of a blank, which is the same stack with a layer of HfO₂, less this stack's.", "check_against_measurements": "This method missed its check: for six elements, differences between mean shifts were 0.32 V off, where 0.25 was allowed and predicting no change gives 0.44. That supports a large change's direction, and not its size. The other quantities are unchecked. Measured with Y alone, in other stacks: −0.14 V for 0.1 nm of its oxide, and −0.22 V for 0.7 nm (Zheng et al., IEEE Transactions on Electron Devices, 2022). No measured shift was compared for Zr.", "limits": "There is no silicon channel, gate metal or fixed charge, and the layer was put at the interface by hand. The potentials have no explicit long-range electrostatics. PET-MAD's energies favour large dipoles more than r²SCAN's do, so it probably exaggerates differences between layers. The slab's free faces can set its gap. The melt's height is fixed by an assumed volume for each oxide, which the added thickness mostly repeats.", "note": "This is one small glass. Its step scatters from glass to glass by 0.6 to 1.2 V, depending on the layer, so only the mean of many is a prediction. A state's shares are as the DFT code divides it among the atoms, and another division would give other shares.", "zero_of_the_shifts": "The blank only adds HfO₂ to HfO₂, which should shift nothing, yet its vacuum step lies 0.26 ± 0.05 V from that of the stack with no layer, for an unknown cause. So the zero of these shifts is unsure by about that much, and those from the blank were mostly more negative than the measured ones.", "threshold_shift_of_all_cells_V": {"mean": -0.286, "standard_error": 0.068, "cells": 128, "mean_from_the_stack_with_no_layer": -0.021}, "r2SCAN": {"vacuum_step_hafnia_less_silica_eV": -2.009, "slab_gap_eV": 3.917, "highest_filled_state_shares": {"Si": 0.0, "O": 0.96, "Hf": 0.03, "Y": 0.0, "Zr": 0.0}, "lowest_empty_state_shares": {"Si": 0.0, "O": 0.43, "Hf": 0.57, "Y": 0.0, "Zr": 0.0}, "threshold_shift_V": 0.214, "largest_force_left_eV_per_angstrom": 0.059, "dopants": {"Y": {"effective_coordination_number": 5.11, "oxygen_bond_angstrom": 2.263, "share_of_its_oxygens_on_Si": 0.45, "share_of_its_oxygens_on_Hf": 0.55}, "Zr": {"effective_coordination_number": 5.05, "oxygen_bond_angstrom": 2.075, "share_of_its_oxygens_on_Si": 0.29, "share_of_its_oxygens_on_Hf": 0.59}}, "Si_O_Si_bridges": 42, "oxygens_on_one_Si": 12, "O_O_bonds": 0}, "structure_from_the_learned_potentials": {"cell_angstrom": [10.5, 10.5, 29.0], "elements": "Si O O Si O O Si O O O O O O O O O O O Si Si O Si O O O O Si Si O O Si O O Si Si O Si O Si Si O O O O Si Si O O O O O O O Si Si O O O Si Si Si O O Si O O O Si O O O Si O O O O Hf O O O O Hf O O O O Hf O O O O O O Hf O Hf O O Hf O O O O Hf Hf Hf Hf Hf O Hf Hf Hf Hf O Hf Hf Hf O Hf O O O O Hf O Hf O O O O O O O O O O Hf O O Hf O Hf O O Y O O O Zr O O Y O O O O Zr Zr O O Zr O O Y O Y", "tags": "0010011010001101100100001001101110110010011110000110110111001001011101011112112111121122221212222122122211212111212211221112211122121222112221121111111111111111111111", "positions_angstrom": [[9.808, 4.388, 5.96], [6.827, 3.411, 7.754], [7.138, 6.182, 17.283], [0.954, 9.727, 6.407], [6.502, 7.398, 5.411], [4.916, 7.134, 9.921], [2.922, 4.449, 9.13], [2.878, 5.903, 8.316], [8.609, 7.421, 9.765], [0.759, 0.532, 5.422], [5.803, 4.938, 5.963], [9.678, 7.114, 7.415], [4.954, 5.866, 12.244], [3.747, 1.538, 11.55], [9.866, 4.404, 7.575], [2.929, 8.352, 9.037], [8.848, 1.984, 11.802], [4.779, 7.23, 7.248], [6.358, 0.833, 6.395], [8.385, 2.057, 10.217], [8.28, 4.0, 5.566], [10.03, 7.358, 5.852], [0.396, 3.266, 5.467], [7.738, 0.859, 7.294], [6.061, 4.621, 10.208], [0.888, 8.255, 5.726], [6.811, 3.658, 6.157], [9.975, 6.942, 10.546], [2.251, 9.923, 11.084], [4.859, 0.7, 7.111], [10.457, 4.196, 9.026], [9.86, 6.71, 12.139], [2.871, 7.384, 11.506], [3.263, 0.778, 7.546], [5.901, 3.46, 9.099], [3.016, 4.617, 10.704], [3.914, 7.117, 8.591], [10.159, 9.804, 7.429], [4.229, 2.377, 12.85], [6.037, 6.415, 6.606], [4.265, 3.652, 8.573], [0.098, 3.905, 12.586], [6.781, 2.245, 9.921], [1.494, 3.7, 8.839], [4.559, 7.286, 11.523], [0.844, 1.93, 6.272], [7.196, 6.24, 7.765], [6.655, 10.052, 5.414], [10.175, 5.834, 5.285], [1.115, 1.779, 11.213], [0.021, 5.56, 9.898], [2.39, 1.992, 6.835], [0.593, 8.081, 10.287], [2.485, 0.983, 10.709], [7.415, 8.677, 5.808], [10.383, 1.529, 13.713], [9.355, 3.264, 9.747], [2.976, 1.005, 9.15], [9.21, 0.554, 7.941], [8.287, 7.394, 8.183], [10.463, 2.238, 12.303], [6.299, 2.237, 5.55], [8.869, 8.301, 5.164], [2.141, 8.448, 10.453], [10.222, 1.77, 7.472], [7.524, 5.093, 12.343], [5.576, 3.256, 12.481], [6.05, 4.695, 11.843], [7.6, 8.695, 7.451], [8.939, 0.67, 9.53], [2.43, 9.941, 7.075], [8.06, 9.728, 16.027], [5.81, 2.468, 19.858], [1.882, 7.724, 19.541], [6.563, 4.904, 20.136], [6.272, 8.943, 23.825], [5.851, 7.781, 17.653], [2.432, 0.074, 20.074], [2.774, 8.946, 23.827], [7.964, 1.109, 18.807], [9.822, 10.127, 20.214], [1.343, 2.063, 19.859], [10.446, 5.808, 15.074], [4.519, 6.54, 21.822], [7.151, 9.383, 17.369], [6.492, 2.412, 15.819], [4.517, 2.542, 23.398], [9.77, 6.504, 23.783], [1.021, 9.265, 22.013], [2.771, 3.691, 23.836], [7.143, 7.683, 19.394], [6.268, 1.25, 23.769], [9.647, 8.356, 18.455], [2.771, 10.38, 22.293], [1.013, 1.294, 21.814], [6.273, 10.381, 22.296], [4.517, 1.29, 21.813], [4.536, 8.832, 18.84], [9.772, 10.384, 22.299], [9.772, 8.948, 23.831], [9.76, 5.378, 20.224], [4.522, 9.263, 22.007], [8.021, 1.294, 21.817], [4.522, 7.796, 23.403], [1.005, 5.748, 19.257], [8.134, 5.947, 19.088], [1.018, 2.542, 23.403], [3.635, 5.983, 15.903], [6.266, 3.691, 23.826], [0.885, 9.456, 18.928], [8.015, 9.591, 19.419], [6.868, 4.324, 16.351], [8.024, 7.797, 23.404], [8.936, 8.433, 15.644], [6.269, 5.131, 22.302], [2.769, 5.132, 22.309], [3.792, 7.371, 19.934], [9.925, 5.877, 17.788], [1.021, 7.798, 23.408], [9.769, 1.252, 23.774], [2.898, 5.334, 20.162], [1.207, 8.939, 17.041], [8.15, 4.19, 14.786], [9.771, 5.134, 22.31], [8.024, 6.542, 21.821], [7.733, 2.782, 20.056], [9.821, 2.531, 19.904], [3.224, 2.668, 19.627], [8.022, 4.016, 22.016], [8.025, 9.265, 22.011], [1.838, 6.188, 17.22], [2.771, 6.503, 23.779], [7.124, 10.181, 14.774], [2.767, 1.249, 23.764], [1.02, 4.018, 22.021], [6.274, 6.501, 23.774], [9.528, 1.974, 17.851], [6.32, 10.236, 20.258], [4.516, 4.014, 22.011], [8.019, 2.545, 23.403], [9.768, 3.693, 23.836], [4.648, 4.099, 19.418], [1.048, 3.842, 18.492], [1.017, 6.545, 21.826], [8.438, 1.893, 14.639], [2.744, 3.969, 16.06], [8.958, 0.547, 16.382], [4.822, 7.872, 15.909], [9.236, 5.233, 13.4], [9.971, 2.97, 16.19], [8.07, 3.768, 18.245], [4.518, 0.698, 19.28], [4.552, 1.28, 14.063], [4.617, 6.268, 18.508], [5.085, 8.512, 12.419], [0.757, 0.99, 18.263], [10.438, 7.521, 16.597], [0.836, 4.432, 16.456], [5.098, 3.755, 17.579], [4.149, 1.064, 17.104], [4.41, 2.524, 15.947], [5.261, 4.951, 15.364], [2.76, 6.368, 14.308], [5.11, 9.534, 14.284], [3.127, 3.368, 13.439], [2.256, 5.131, 12.583]]}, "structure_after_r2SCAN": {"cell_angstrom": [10.5, 10.5, 29.0], "elements": "Si O O Si O O Si O O O O O O O O O O O Si Si O Si O O O O Si Si O O Si O O Si Si O Si O Si Si O O O O Si Si O O O O O O O Si Si O O O Si Si Si O O Si O O O Si O O O Si O O O O Hf O O O O Hf O O O O Hf O O O O O O Hf O Hf O O Hf O O O O Hf Hf Hf Hf Hf O Hf Hf Hf Hf O Hf Hf Hf O Hf O O O O Hf O Hf O O O O O O O O O O Hf O O Hf O Hf O O Y O O O Zr O O Y O O O O Zr Zr O O Zr O O Y O Y", "tags": "0010011010001101100100001001101110110010011110000110110111001001011101011112112111121122221212222122122211212111212211221112211122121222112221121111111111111111111111", "positions_angstrom": [[9.808, 4.388, 5.96], [6.827, 3.411, 7.754], [7.216, 5.908, 16.998], [0.954, 9.727, 6.407], [6.502, 7.398, 5.411], [4.916, 7.098, 9.905], [2.92, 4.446, 9.117], [2.878, 5.903, 8.316], [8.61, 7.423, 9.764], [0.759, 0.532, 5.422], [5.803, 4.938, 5.963], [9.678, 7.114, 7.415], [4.933, 5.812, 12.217], [3.779, 1.546, 11.393], [9.866, 4.404, 7.575], [2.936, 8.351, 9.037], [8.836, 1.947, 11.785], [4.779, 7.23, 7.248], [6.358, 0.833, 6.395], [8.366, 2.05, 10.198], [8.28, 4.0, 5.566], [10.03, 7.358, 5.852], [0.396, 3.266, 5.467], [7.738, 0.859, 7.294], [6.075, 4.636, 10.157], [0.888, 8.255, 5.726], [6.811, 3.658, 6.157], [9.985, 6.938, 10.522], [2.284, 9.889, 11.099], [4.859, 0.7, 7.111], [10.459, 4.185, 9.02], [9.888, 6.664, 12.106], [2.854, 7.331, 11.481], [3.263, 0.778, 7.546], [5.891, 3.455, 9.082], [3.034, 4.596, 10.687], [3.914, 7.117, 8.591], [10.159, 9.804, 7.429], [4.291, 2.311, 12.706], [6.037, 6.415, 6.606], [4.265, 3.652, 8.573], [0.144, 3.802, 12.472], [6.766, 2.238, 9.907], [1.494, 3.688, 8.835], [4.536, 7.227, 11.496], [0.844, 1.93, 6.272], [7.196, 6.24, 7.765], [6.655, 10.052, 5.414], [10.175, 5.834, 5.285], [1.112, 1.72, 11.084], [0.027, 5.559, 9.869], [2.39, 1.992, 6.835], [0.591, 8.089, 10.27], [2.491, 0.931, 10.657], [7.415, 8.677, 5.808], [10.462, 1.37, 13.572], [9.351, 3.256, 9.751], [2.964, 0.96, 9.118], [9.21, 0.554, 7.941], [8.287, 7.394, 8.183], [10.503, 2.15, 12.208], [6.299, 2.237, 5.55], [8.869, 8.301, 5.164], [2.144, 8.423, 10.45], [10.222, 1.77, 7.472], [7.516, 5.112, 12.266], [5.621, 3.213, 12.376], [6.05, 4.682, 11.786], [7.6, 8.695, 7.451], [8.931, 0.663, 9.527], [2.43, 9.941, 7.075], [8.167, 9.458, 15.714], [5.875, 2.168, 19.587], [1.971, 7.471, 19.291], [6.602, 4.627, 19.848], [6.341, 8.62, 23.517], [5.974, 7.511, 17.393], [2.516, -0.21, 19.773], [2.842, 8.622, 23.519], [8.024, 0.816, 18.491], [9.91, 9.847, 19.921], [1.406, 1.783, 19.566], [10.545, 5.582, 14.869], [4.587, 6.217, 21.515], [7.264, 9.098, 17.057], [6.535, 2.156, 15.546], [4.585, 2.219, 23.091], [9.839, 6.181, 23.476], [1.089, 8.941, 21.706], [2.839, 3.368, 23.528], [7.29, 7.396, 19.1], [6.336, 0.926, 23.462], [9.772, 8.18, 18.085], [2.839, 10.056, 21.985], [1.081, 0.971, 21.506], [6.341, 10.057, 21.989], [4.585, 0.966, 21.505], [4.644, 8.549, 18.583], [9.84, 10.061, 21.992], [9.841, 8.624, 23.524], [9.814, 5.073, 19.941], [4.59, 8.939, 21.7], [8.089, 0.97, 21.51], [4.591, 7.473, 23.095], [1.075, 5.495, 19.018], [8.203, 5.615, 18.797], [1.086, 2.219, 23.096], [3.711, 5.769, 15.806], [6.334, 3.368, 23.518], [1.005, 9.201, 18.603], [8.117, 9.314, 19.12], [6.911, 4.052, 16.088], [8.092, 7.473, 23.096], [9.057, 8.178, 15.314], [6.337, 4.808, 21.995], [2.838, 4.808, 22.001], [3.871, 7.097, 19.642], [9.994, 5.65, 17.537], [1.09, 7.475, 23.101], [9.837, 0.928, 23.466], [2.975, 5.05, 19.873], [1.4, 8.661, 16.746], [8.21, 3.935, 14.554], [9.839, 4.811, 22.002], [8.092, 6.219, 21.514], [7.802, 2.447, 19.757], [9.881, 2.227, 19.598], [3.282, 2.382, 19.325], [8.09, 3.693, 21.709], [8.093, 8.942, 21.703], [1.889, 5.937, 17.048], [2.839, 6.18, 23.472], [7.198, 9.946, 14.501], [2.835, 0.926, 23.457], [1.088, 3.694, 21.714], [6.342, 6.177, 23.466], [9.598, 1.677, 17.535], [6.409, 9.941, 19.954], [4.584, 3.69, 21.704], [8.087, 2.222, 23.096], [9.836, 3.37, 23.528], [4.708, 3.798, 19.152], [1.105, 3.585, 18.273], [1.085, 6.222, 21.518], [8.415, 1.641, 14.326], [2.81, 3.747, 15.931], [9.048, 0.285, 16.066], [4.907, 7.635, 15.71], [9.256, 5.118, 13.265], [10.037, 2.748, 15.95], [8.12, 3.485, 17.969], [4.6, 0.405, 18.968], [4.634, 1.15, 13.838], [4.657, 6.0, 18.179], [5.074, 8.455, 12.367], [0.838, 0.721, 17.959], [10.563, 7.289, 16.31], [0.887, 4.183, 16.249], [5.176, 3.448, 17.335], [4.227, 0.749, 16.77], [4.426, 2.309, 15.696], [5.287, 4.701, 15.163], [2.778, 6.242, 14.267], [5.104, 9.425, 14.227], [3.187, 3.247, 13.379], [2.254, 5.037, 12.565]]}, "run_times": ["melt and quench of 2 cells with the learned potential PET-MAD, 64 runs (166 atoms): 2,063 to 6,118 s each on 4 vCPUs (AMD EPYC, Intel Xeon).", "r²SCAN relaxation, 128 runs (166 atoms): 125 to 1,102 s each on 16 vCPUs (AMD EPYC, Intel Xeon).", "HSE06 single point, 4 runs (166 atoms): 423 to 1,475 s each on 16 vCPUs (AMD EPYC, Intel Xeon)."]}